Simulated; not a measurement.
{"series": "on bare Co(0001): MoL₆ dissociates at its bond to L", "what_changes": "the ligand L", "about": "These values are gathered from the members' own records, and the series may have further members that aren't given here. A pair of members is compared in the methods that have both. The methods disagree on it if two put it in opposite orders, each by more than any stated margin, and it's otherwise too close to tell if one is within that margin. Signs are counted likewise. A percentage is null where the mean size is within the margin. Agreement between methods doesn't show that they're right.", "quantities": [{"quantity": "the adsorption energy, in eV", "methods_and_checks": ["Plane-wave PAW DFT on slabs in the DFT code, with no zero-point terms. A learned potential proposed the structures, r²SCAN+rVV10 converged them, and any other method is a single point on those. This sort of step missed our check against measurements. Against 10 barriers from the gas to the dissociation of H₂, CH₄ and NH₃ on elemental metals, derived from experiments, r²SCAN+rVV10 was off by 0.34 eV on average (55% of their mean size), and too low in 9. Of 24 differences over 0.3 eV between those cases, r²SCAN+rVV10 had the right sign in 24, and was off by 0.26 eV (35%) on average. Most of the references are for a rigid face, where ours relaxes. That of H₂ on Ru is on the way in from the gas, where ours is a later saddle. No precursor was checked. The methods' agreement is therefore also counted without them."], "members": [{"member": "CO", "note": "Its own record lists a doubt.", "r²SCAN+rVV10": -2.74, "rev-vdW-DF2": -2.52, "RPBE": -0.19}, {"member": "F", "note": "Its own record lists a doubt. Its path starts with one bond already parted, for which no saddle was located.", "r²SCAN+rVV10": -1.83, "rev-vdW-DF2": -1.21, "RPBE": -0.29}], "agreement": {"margin": 0.03, "rev-vdW-DF2 against r²SCAN+rVV10": {"on_each_member's_sign": {"agree": 2, "disagree": 0}, "on_each_pair's_order": {"agree": 1, "disagree": 0}, "mean_difference": 0.42, "mean_absolute_difference_as_percent_of_the_mean_size": 18.4, "mean_absolute_difference_in_changes_between_members_as_percent_of_their_mean_size": 44.0}, "RPBE against r²SCAN+rVV10": {"on_each_member's_sign": {"agree": 2, "disagree": 0}, "on_each_pair's_order": {"agree": 0, "disagree": 1}, "mean_difference": 2.04, "mean_absolute_difference_as_percent_of_the_mean_size": 89.5, "mean_absolute_difference_in_changes_between_members_as_percent_of_their_mean_size": 111.0}}}]}